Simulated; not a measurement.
{"formula": "Pt8Au", "space_group": "Immm", "property": "relaxed structure and formation energy", "method": {"name": "r²SCAN", "program": "dft", "known_error": "On alloys and other crystals with few anions or none in our tests, it missed measured formation enthalpies by 0.05 eV per atom and volumes by 1.5% on average. Its competing phases and elements may have used any of our builds. Put on one zero, their energies agreed within 0.13 meV per atom in nine of ten, but about one magnetic run in fifty ended in another state."}, "notes": ["A learned potential took the relaxation's first steps, and DFT finished it. No distortion of lower symmetry was looked for, except any that an order of spins or orbitals brings, so the crystal may be unstable against one.", "The values with spin–orbit coupling rest on a further run, with no atom moved. All the others leave it out.", "The hull is built from a list of measured and predicted phases of these elements, in the same method. Most of those were relaxed by a learned potential and then loosely by DFT, which in a few left the potential's cell as it was.", "In our tests the cohesive energies of 22 transition metals missed by 0.4 eV per atom on average, and a compound carries its elements' errors in proportion.", "The states at the Fermi level are averaged over about 0.1 eV.", "A label such as Pt1 counts that element's sites, in the structure's order.", "The formation energy is relative to fcc Pt and fcc Au.", "Our list of phases has no other structure of this formula, so none was compared."], "caution": "Some of these results are doubtful; see the notes after them.", "values": {"formation_energy_eV_per_atom": 0.03, "energy_above_hull_meV_per_atom": 30, "cohesive_energy_eV_per_atom": 5.4, "band_gap_eV": 0.0, "states_at_fermi_level_per_eV_per_atom": 1.52, "unenhanced_sommerfeld_coefficient_mJ_per_K2_per_mol_of_atoms": 3.59, "density_g_per_cm3": 20.91, "volume_Å3_per_atom": 15.51, "magnetic_order": "none", "formation_energy_with_spin_orbit_eV_per_atom": 0.022, "band_gap_with_spin_orbit_eV": 0.0, "states_at_fermi_level_with_spin_orbit_per_eV_per_atom": 1.34, "dimensions_of_bonding": 3, "is_polar": false, "nearest_neighbours_Å": {"Pt–Pt": 2.77, "Au–Au": 2.78}, "neighbours": {"Pt1": "11 Pt at 2.78 to 2.82 Å and 1 Au at 2.82 Å [cuboctahedron]", "Pt2": "12 Pt at 2.78 to 2.81 Å [cuboctahedron]", "Pt3": "10 Pt at 2.77 to 2.83 Å and 2 Au at 2.81 Å [cuboctahedron]", "Au": "2 Au at 2.78 Å and 10 Pt (8 at 2.81 and 2 at 2.82 Å) [cuboctahedron]"}, "lowest_mixture_of_other_formulas": [{"formula": "Pt", "share_of_atoms": 0.889}, {"formula": "Au", "share_of_atoms": 0.111}], "energy_above_that_mixture_meV_per_atom": 30}, "structure": {"cell": {"a": 2.783, "b": 8.451, "c": 11.87}, "sites": [["Pt", "4g", 0, 0.3335, 0], ["Pt", "4i", 0, 0, 0.3336], ["Pt", "8l", 0, 0.3326, 0.3319], ["Au", "2a", 0, 0, 0]], "relaxed_in": "r²SCAN", "before_relaxation": {"source": "a calculated one from the Alexandria database", "space_group": "Immm", "cell": {"a": 2.798, "b": 8.479, "c": 12.078}, "sites": [["Pt", "4g", 0, 0.3339, 0], ["Pt", "4i", 0, 0, 0.3335], ["Pt", "8l", 0, 0.3326, 0.3317], ["Au", "2a", 0, 0, 0]]}}, "notes_on_the_results": {"notes": ["The relaxed crystal is itself among the listed phases, one from Alexandria.", "No lower state came from starting with parallel or opposed spins.", "Spin–orbit coupling's change in the states at the Fermi level is so large that it may come from a sharp peak in the density of states, and is then unreliable."]}, "run_times": {"relaxation_and_ground_state": ["The learned potential PET-MAD, first guess at the structure, which DFT may not use (9 atoms): 13 s on 4 vCPUs (AMD EPYC).", "r²SCAN single point, 11 runs (9 atoms): from 11 s (216 k-points, light settings) to 44 s (216 k-points, spin-polarised, light settings) on 4 vCPUs (AMD EPYC), summing to 4.4 min.", "r²SCAN relaxation (9 atoms, 320 k-points, 6 steps): 13 s on 16 vCPUs (AMD EPYC).", "r²SCAN single point with band energies (9 atoms, 375 k-points, bands at 259 k-points): 16 s on 16 vCPUs (AMD EPYC).", "r²SCAN single point with density of states (9 atoms, 144 k-points, 1,152-point k-mesh for the density of states): 11 s on 16 vCPUs (AMD EPYC).", "r²SCAN+SOC single point with density of states (9 atoms, 144 k-points, 1,152-point k-mesh for the density of states): 30 s on 16 vCPUs (AMD EPYC).", "Together these used 37 vCPU-minutes."]}}